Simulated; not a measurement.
{"formula": "NaZnPO4", "space_group": "P2_1/c", "property": "Bader charges", "method": {"name": "r²SCAN, with Bader's analysis of the density", "program": "our DFT code", "known_error": "In our tests on over 100 crystals, our DFT code's and VASP's mean charges of an element differed by 0.01 e in the median, and by about 0.3 e at most, in perchlorates, where our DFT code's match a calculation with all the electrons."}, "notes": ["A Bader charge is not an oxidation state: in a salt it's usually smaller, and in an alloy it also counts how the atoms share the space.", "Our own script averages the atoms' charges, and gives any maximum of the density on a bond between two like atoms of a non-metal or metalloid to those atoms.", "The remaining notes are on the crystal's structure and ground state.", "The gap in r²SCAN is typically 20 to 30% too narrow, by our tests."], "values": {"mean_charges_e": {"Na": 0.9, "Zn": 1.4, "P": 3.87, "O": -1.54}, "mean_basin_volumes_Å3": {"Na": 8.9, "Zn": 11.1, "P": 2.8, "O": 17.5}}, "structure": {"cell": {"a": 5.201, "b": 9.957, "c": 8.991, "beta": 124.95}, "sites": [["Na", "4e", 0.2007, 0.1164, 0.4841], ["Zn", "4e", 0.3019, 0.6699, 0.5068], ["P", "4e", 0.4202, 0.0983, 0.2195], ["O", "4e", 0.1126, 0.1265, 0.202], ["O", "4e", 0.3055, 0.6441, 0.087], ["O", "4e", 0.4164, 0.1745, 0.0701], ["O", "4e", 0.4724, 0.553, 0.714]], "relaxed_in": "r²SCAN", "starting_structure": "a calculated one from the Materials Project"}, "ground_state": {"method": "r²SCAN", "program": "our DFT code", "energy_above_hull_meV_per_atom": 0, "magnetic_order": "none"}, "notes_on_the_results": {"notes": ["The basins leave out 3% of the cell, where the density is under 0.001 electrons per bohr³."]}, "run_times": {"this_property": ["Our DFT code, r²SCAN single point with Bader charges (28 atoms, 108 k-points): 23 s on 16 vCPUs (AMD EPYC)."]}}